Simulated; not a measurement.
{"formula": "Mg6RuGa2", "space_group": "P-62m", "property": "magnetic moments under pressure", "method": {"name": "r²SCAN, from cells of slightly less and more volume with the shape and atoms relaxed, at 0 K", "program": "dft", "known_error": "In our tests of r²SCAN on three strongly magnetic metals, the net moment's fall with pressure was within 12% of the measured one in two of them, but three times too small in YFe₂, and in 29 crystals whose d ln m/d ln V was 1 or more, another meta-GGA found no magnetic order in half, and typically differed by a factor of two in the rest."}, "notes": ["The remaining notes are on the crystal's structure and ground state.", "r²SCAN can give a metal moments that are too large, or that the real one lacks, and can choose the wrong order."], "caution": "The crystal's structure or ground state is in some doubt; see the notes after the results.", "structure": {"cell": {"a": 7.94, "c": 3.072}, "sites": [["Mg", "3f", 0.3633, 0, 0], ["Mg", "3g", 0.7178, 0, 0.5], ["Ru", "1a", 0, 0, 0], ["Ga", "2d", "1/3", "2/3", 0.5]], "relaxed_in": "r²SCAN", "starting_structure": "a calculated one from the Alexandria database"}, "values": {"log_moment_slope_with_log_volume": 0.07, "hydrostatic_bulk_modulus_GPa": 60.6}, "ground_state": {"method": "r²SCAN", "program": "dft", "energy_above_hull_meV_per_atom": 61, "magnetic_order": "ferromagnetic"}, "notes_on_the_results": {"notes": ["With 2% less and more volume (steps of 0.02 in ln V), and the shape and atoms relaxed, in the same magnetic order, the pressure changes by +1.26 and −1.16 GPa, which is a bulk modulus of 60.6 GPa. Each 1% of volume changes a by 0.30% and c by 0.40%.", "The integral of the spin density's size, which is 0.13 μB per atom, changes by −0.18% when squeezed and by +0.11% when stretched, so d ln m/d ln V is 0.07. The net moment changes by 0.000 and −0.001 μB per formula unit.", "The remaining notes are on the crystal's structure and ground state.", "The ground state leaves out spin–orbit coupling, which is strong on Ru, and can change or remove the moments, and with them the order and any gap."]}, "run_times": {"this_property": ["r²SCAN relaxation in a fixed cell, 7 runs (9 atoms, 784 k-points, spin-polarised): from 19 s (1 step) to 44 s (4 steps) on 16 vCPUs (Intel Xeon), summing to 3.7 min."]}}